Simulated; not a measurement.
{"formula": "Hg2IBr3", "space_group": "Pmm2", "property": "effective masses", "method": {"name": "r²SCAN+rVV10 without spin–orbit coupling or phonons, as the bare bands' conductivity masses, averaged over each edge's carriers at 300 K", "program": "The DFT code and BoltzTraP2 26.3.1", "known_error": "In our tests against HSE06 with spin–orbit coupling, r²SCAN's mean masses were 8% off for the electrons of 12 semiconductors and 13% off for the holes of nine, which were mostly too light."}, "notes": ["The layers lie in the ab plane.", "A carrier's mass is the harmonic mean over directions.", "The distance to the next band is the least at one k-point, among the states within 0.1 eV of the edge.", "Spin–orbit coupling on its heavy atoms can change the masses markedly.", "The remaining notes are on the crystal's structure and ground state.", "The gap of a halide in r²SCAN+rVV10 is typically 25 to 35% too narrow, by our tests.", "With spin–orbit coupling a gap in r²SCAN+rVV10 is usually too narrow, so it needn't be nearer the real one than the gap without."], "structure": {"cell": {"a": 4.221, "b": 4.306, "c": 11.322}, "sites": [["Hg", "1a", 0, 0, 0], ["Hg", "1d", 0.5, 0.5, 0.4812], ["I", "1b", 0, 0.5, 0.8428], ["Br", "1b", 0, 0.5, 0.3411], ["Br", "1c", 0.5, 0, 0.1436], ["Br", "1c", 0.5, 0, 0.6192]], "relaxed_in": "r²SCAN+rVV10", "starting_structure": "a calculated one from the Open Quantum Materials Database"}, "values": {"electron_mass_mₑ": 0.25, "electron_masses_by_direction_mₑ": {"along b": 0.22, "along a": 0.25, "along c": 0.29}, "electron_mass_within_layers_mₑ": 0.23, "electron_density_of_states_mass_mₑ": 0.24, "effective_density_of_conduction_states_at_300_K_per_cm3": 3e+18, "conduction_bottom_at": "Γ", "distance_to_the_next_conduction_band_eV": 1.37, "hole_mass_mₑ": 1.3, "hole_masses_by_direction_mₑ": {"along a": 0.47, "along c": 11, "along b": 42}, "hole_mass_within_layers_mₑ": 0.93, "hole_density_of_states_mass_mₑ": 3.1, "effective_density_of_valence_states_at_300_K_per_cm3": 1.4e+20, "valence_top_at": "Γ", "distance_to_the_next_valence_band_eV": 0.12}, "ground_state": {"method": "r²SCAN+rVV10", "program": "dft", "energy_above_hull_meV_per_atom": 38, "magnetic_order": "none"}, "notes_on_the_results": {"notes": ["The remaining notes are on the crystal's structure and ground state.", "Another structure of this formula, one from Alexandria in space group C2/m, lies 33 meV per atom below the crystal."]}, "run_times": {"this_property": ["r²SCAN+rVV10 single point with band energies (6 atoms, 50 k-points, bands at 54 k-points): 14 s on 4 vCPUs (Intel Xeon).", "r²SCAN+rVV10 single point with band energies, 5 runs (6 atoms, 50 k-points): from 11 s (bands at 201 k-points) to 35 s (bands at 320 k-points) on 16 vCPUs (Intel Xeon), summing to 91 s.", "BoltzTraP2, band interpolation and Boltzmann transport (6 atoms, 3 bands, 631 irreducible k-points): 17 s on 4 vCPUs (AMD EPYC).", "Together these used 26 vCPU-minutes."]}}